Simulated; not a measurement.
{"formula": "InGa14Al", "space_group": "Amm2", "property": "optical response and colour of a metal", "method": {"name": "r²SCAN", "program": "dft", "known_error": "In our tests on 21 metals, its reflectance near 633 nm missed the measured one by 4 percentage points in the median, but by 19 to 28 in copper, TiN and AuAl₂, and in an earlier test by 38 in VN."}, "notes": ["The spectrum is that of independent particles, without local fields or spin–orbit coupling. The free electrons' damping isn't calculated, but taken as 0.1 eV. The transitions between bands are smeared by 0.1 eV, and their lifetimes, which would smooth peaks and dips, are left out.", "A reflectance is a flat surface's at normal incidence, and the colour is that of its mirror reflection in daylight. They and ε are means over polarisations. The film is free-standing and has that mean ε, and the sunlight is AM1.5G. The sphere is far smaller than the wavelength, and a value for a range is a mean over photon energy.", "The lowest plasmon is taken as the first energy at which ε₁ rises through zero with an ε₂ under 2, or under 5 if that zero is sharp. The strongest peak of energy loss can lie far higher. Over 8 eV ε₁ often grazes zero, so the plasmon can be many eV wide, and another zero could have counted. Its energy hasn't been tested against measurement."], "values": {"unscreened_plasma_energy_of_free_electrons_eV": 10.18, "least_unscreened_plasma_energy_over_polarisations_eV": 9.78, "polarisation_of_plasmon_and_onset": "none, as they are those of the mean ε", "lowest_plasmon_eV": 13.54, "interband_onset_eV": null, "reflectance_percent": {"450 nm": 93, "550 nm": 93, "633 nm": 93, "650 nm": 93}, "permittivity_at_633_nm": {"ε1": -60, "ε2": 18}, "interband_ε2": {"0.5 eV": 160, "0.75 eV": 68, "1 eV": 67, "1.25 eV": 61, "1.5 eV": 45, "2 eV": 16, "3 eV": 4.4, "5 eV": 0.89}, "plasmonic_quality_−ε1/ε2_at_633_nm": 3.3, "colour_CIELAB": {"L*": 97, "a*": 0, "b*": 0, "C*": 0}, "sunlight_absorbed_by_an_opaque_piece_percent": 7, "daylight_through_a_10_nm_film_percent": 8, "width_of_hyperbolic_range_eV": 0.0, "absorption_of_a_small_sphere_in_water_um2_per_um3": {"400 to 700 nm": 1.8, "700 to 1350 nm": 0.62}, "mean_interband_ε2_from_800_to_2500_nm": 70}, "structure": {"cell": {"a": 5.754, "b": 8.903, "c": 11.417}, "sites": [["In", "2a", 0, 0, 0], ["Ga", "2a", 0, 0, 0.254], ["Ga", "2a", 0, 0, 0.4953], ["Ga", "2b", 0.5, 0, -0.0007], ["Ga", "2b", 0.5, 0, 0.2402], ["Ga", "2b", 0.5, 0, 0.4886], ["Ga", "2b", 0.5, 0, 0.7522], ["Ga", "8f", 0.2519, 0.247, 0.3634], ["Ga", "8f", 0.2549, 0.2349, 0.6179], ["Al", "2a", 0, 0, 0.7404]], "relaxed_in": "r²SCAN", "starting_structure": "a calculated one from the Alexandria database"}, "ground_state": {"method": "r²SCAN", "program": "dft", "energy_above_hull_meV_per_atom": 141, "magnetic_order": "none"}, "notes_on_the_results": {"notes": ["The free electrons' plasma energy is 10.18 eV (9.8 along a, 10.9 along b and 9.9 along c). With the transitions between bands, the lowest plasmon lies at 13.54 eV, where the mean ε₁ rises through zero and ε₂, with the free electrons' part, is 0.04.", "The mean ε₂ of the transitions between bands is already over 1 at 0.3 eV, the lowest energy that is looked at, so no onset is given. A clear window, in which it stays under 1 just above the plasmon, is looked for only where the plasmon lies under 5 eV.", "At 633 nm, depending on the polarisation, it reflects 92% along a, 94% along b and 92% along c, a contrast of 2 points.", "The absorption of a small sphere of it in water has no strong, clear peak between 0.5 and 5 eV, but rises to 19 μm² per μm³ by 5 eV. The sphere's plasmon needs ε₁ near −3.5 and a small ε₂."]}, "run_times": {"this_property": ["r²SCAN single point with independent-particle optics (16 atoms, 200 k-points, 100-point k-mesh for the optics, 189 bands, k·p interpolation between the k-points): 5.2 min on 4 vCPUs (AMD EPYC)."]}}